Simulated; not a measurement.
{"material": "amorphous Hf₅₇Mg₄₃ oxide", "nominal_atomic_percent": {"Hf": 22.18, "Mg": 16.73, "O": 61.09}, "how_its_cells_were_made": "The learned potential PET-MAD-S 1.6 cooled 6 melts of about 99 atoms (starting temperature 4100 to 4400 K) at 90 to 97 K/ps, with its pressure corrected to DFT's, to 45% of their starting temperature, and then to 300 K in a few ps. VASP, in r²SCAN+rVV10 without spin, then relaxed each glass's atoms and volume at 0 K. Springs kept the hot anions from pairing. So fast a quench leaves more disorder than a real glass has, and the composition may really crystallise or unmix.", "cell": "Number 5 of 6. One cell's values scatter about the glass's.", "atoms_in_the_cell": {"Hf": 22, "Mg": 16, "O": 60}, "structure": {"method": "A learned potential's quench, last relaxed in r²SCAN+rVV10 by our DFT code.", "cubic_cell_side_angstrom": 10.424, "positions_angstrom": {"Hf": [[6.53, 3.71, 1.6], [10.35, 2.22, 10.1], [1.8, 9.31, 4.55], [6.09, 2.2, 6.52], [7.3, 6.9, 2.78], [1.78, 6.56, 2.28], [10.1, 4.32, 7.32], [2.37, 6.17, 6.56], [7.0, 5.38, 6.72], [9.6, 9.21, 2.67], [9.92, 7.7, 7.7], [3.18, 3.23, 0.99], [7.92, 10.29, 7.88], [3.3, 8.14, 9.24], [9.32, 1.95, 2.71], [5.0, 0.27, 9.75], [2.06, 0.21, 1.14], [9.97, 6.45, 4.68], [7.25, 7.69, 9.89], [4.11, 10.36, 6.36], [10.14, 1.13, 5.92], [4.42, 4.35, 4.08]], "Mg": [[4.87, 8.88, 1.91], [5.77, 7.9, 7.31], [8.13, 3.7, 4.64], [6.76, 10.11, 4.42], [3.7, 1.54, 3.57], [1.4, 10.26, 8.11], [7.62, 2.87, 8.99], [4.55, 6.09, 1.31], [1.27, 3.78, 3.95], [1.82, 5.33, 9.53], [4.64, 7.38, 4.35], [0.01, 7.94, 0.1], [2.64, 2.96, 6.74], [9.51, 5.11, 0.52], [4.79, 4.99, 8.86], [7.65, 0.42, 0.89]], "O": [[3.69, 1.49, 0.19], [1.68, 3.5, 10.11], [2.0, 2.06, 2.18], [5.41, 8.66, 9.18], [8.71, 8.01, 4.04], [7.59, 2.81, 3.09], [9.03, 6.11, 6.65], [5.79, 10.4, 1.06], [2.85, 10.23, 3.11], [7.34, 2.38, 0.43], [1.84, 0.28, 6.08], [3.1, 4.65, 7.68], [6.02, 3.86, 5.3], [10.02, 2.67, 4.47], [1.2, 8.41, 8.92], [3.47, 9.36, 0.44], [8.09, 0.17, 2.9], [4.75, 2.93, 2.6], [9.14, 6.97, 9.46], [3.33, 5.89, 4.83], [3.57, 7.45, 2.5], [7.88, 9.63, 9.81], [4.94, 4.26, 0.32], [6.04, 7.38, 1.05], [5.98, 9.76, 6.65], [5.2, 1.0, 4.85], [3.44, 10.07, 8.27], [6.41, 6.28, 8.49], [3.71, 7.36, 7.46], [0.4, 5.39, 3.21], [5.9, 6.65, 5.77], [9.9, 3.29, 1.39], [1.26, 0.78, 9.78], [3.57, 8.77, 5.25], [6.07, 8.44, 3.49], [9.83, 0.69, 1.18], [6.16, 3.81, 7.89], [2.93, 4.84, 2.33], [6.4, 1.22, 8.45], [9.95, 9.89, 7.23], [7.73, 5.31, 1.31], [5.65, 5.52, 2.95], [0.89, 8.99, 1.44], [0.68, 2.53, 7.09], [8.19, 5.56, 4.21], [9.04, 1.46, 8.72], [2.95, 3.05, 4.74], [0.83, 4.91, 5.66], [0.85, 7.67, 6.04], [0.06, 0.08, 4.14], [7.92, 8.28, 7.62], [9.43, 4.0, 9.23], [8.0, 1.01, 5.97], [8.62, 7.96, 1.42], [4.21, 1.89, 7.05], [3.44, 6.32, 10.06], [0.77, 7.85, 3.57], [8.34, 3.64, 6.58], [0.78, 5.93, 8.03], [0.8, 6.21, 0.6]]}}, "density": {"method": "The volume that VASP's r²SCAN+rVV10 gave after the learned potential's quench.", "known_error": "It was 4% from the measured density (root mean square) in 45 oxide glasses and dense films.", "g_per_cm3": 7.73}, "thermal_conductivity": {"method": "Calculated by the harmonic theory of Allen and Feldman, in r²SCAN+rVV10 without spin, by our plane-wave PAW DFT code. That relaxed the cell's atoms again at its volume, to 0.003 eV/Å, and found its force constants by perturbation theory, at 500 eV and Γ. They were interpolated to 4×4×4 wavevectors, with the long-ranged forces of the Born charges. A mode's diffusivity sums its couplings to the others by the heat flux, and we gave that sum's delta function a Gaussian's standard deviation of 1.2 meV, which is four spacings of the lower half of the modes. The modes have Bose–Einstein statistics, and the structure is frozen at every temperature. Anharmonicity, the long free paths of sound waves, any electrons' heat and a film's interfaces are left out.", "known_error": "It usually reads low, and it failed its check on films. For about 55 bulk oxide glasses at room temperature, it gave a median 0.8 of the measured value, and 0.65 to 1.1 for eight in ten. About a quarter of those were measured as diffusivities, which we multiplied by our own heat capacities. For 19 oxide and nitride films the median was 0.8 too, but that range was 0.5 to 1.6, and it predicted the changes between one laboratory's films no better than assuming none. In–Zn and In–Ga–Zn oxides read 0.45 to 0.75, and no oxide of Hf or Zr could be checked. Other temperatures are nearly unchecked, and the cold values can be much lower still, as Si₃N₄'s was at 100 K.", "at_300_k_w_per_m_k": 0.895, "along_x_y_and_z_at_300_k_w_per_m_k": [0.871, 0.948, 0.866], "by_temperature_w_per_m_k": {"100 K": 0.403, "150 K": 0.585, "200 K": 0.725, "250 K": 0.825, "300 K": 0.895, "400 K": 0.981, "500 K": 1.03, "600 K": 1.06}}, "dielectric_response": {"method": "Perturbation theory in r²SCAN+rVV10 by our DFT code, on a shifted 2×2×2 mesh, with the ions' part from the harmonic modes at Γ. One soft mode can dominate that part in a cell.", "known_error": "These weren't themselves checked against measurements. In 356 oxide cells both constants were a median 2% above those of a method in VASP, whose static constant erred by about 25% against measured oxides. That one was 1.6 to 1.8 times too high for five of nine films with much La or Zr, and only 0.4 to 0.6 of the four highest measured constants, those of Nb₂O₅, SrTa₂O₆, LaLuO₃ and a bismuth borate.", "electronic_dielectric_constant": 3.94, "static_dielectric_constant": 18.6, "mean_born_charges_e": {"Hf": 4.78, "Mg": 2.14, "O": -2.32}}, "run_times": ["r²SCAN+rVV10 relaxation, perturbation theory with a field and Allen–Feldman sums in our DFT code (98 atoms): 689 s on 16 vCPUs (AMD EPYC)."]}